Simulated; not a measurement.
{"formula": "BaAl2Si3O4N4", "space_group": "Cmc2_1", "property": "electric field gradients and quadrupole couplings", "method": {"name": "r²SCAN", "program": "dft", "known_error": "In our tests on 74 crystals, 83 quadrupole couplings of various elements lay typically 10% from the measured ones, and within 25% four times in five, though small ones can be far off."}, "notes": ["The gradients are for atoms at rest. Vzz is the tensor's principal value of largest size. A coupling is the size of eQVzz/h, for the isotope's tabulated quadrupole moment Q (Stone, IAEA, INDC(NDS)-0833, 2021). A site's number counts its element's sites in the structure's order.", "The remaining notes are on the crystal's structure and ground state.", "The gap in r²SCAN is typically 20 to 30% too narrow, by our tests."], "caution": "Some of these results are doubtful; see the notes after them.", "values": {"sites": {"Ba": {"Vzz_1e21_V_per_m2": 15.3, "asymmetry": 0.74, "isotope": "137Ba", "quadrupole_coupling_size_MHz": 87.0, "highest_NQR_line_MHz": 47.3}, "Al1": {"Vzz_1e21_V_per_m2": -1.45, "asymmetry": 0.09, "Vzz_axis": "towards a neighbouring O", "isotope": "27Al", "quadrupole_coupling_size_MHz": 5.15, "highest_NQR_line_MHz": 1.54}, "Al2": {"Vzz_1e21_V_per_m2": -1.84, "asymmetry": 0.52, "Vzz_axis": "towards a neighbouring O", "isotope": "27Al", "quadrupole_coupling_size_MHz": 6.53, "highest_NQR_line_MHz": 1.87}, "Si1": {"Vzz_1e21_V_per_m2": 1.8, "asymmetry": 0.04}, "Si2": {"Vzz_1e21_V_per_m2": 2.27, "asymmetry": 0.67}, "O1": {"Vzz_1e21_V_per_m2": 5.5, "asymmetry": 0.3, "isotope": "17O", "quadrupole_coupling_size_MHz": 3.41, "highest_NQR_line_MHz": 1.0}, "O2": {"Vzz_1e21_V_per_m2": 2.39, "asymmetry": 0.67, "isotope": "17O", "quadrupole_coupling_size_MHz": 1.48, "highest_NQR_line_MHz": 0.413}, "O3": {"Vzz_1e21_V_per_m2": 5.32, "asymmetry": 0.28, "isotope": "17O", "quadrupole_coupling_size_MHz": 3.29, "highest_NQR_line_MHz": 0.972}, "N1": {"Vzz_1e21_V_per_m2": -3.97, "asymmetry": 0.16, "isotope": "14N", "quadrupole_coupling_size_MHz": 1.96, "highest_NQR_line_MHz": 1.55}, "N2": {"Vzz_1e21_V_per_m2": -2.56, "asymmetry": 0.91, "isotope": "14N", "quadrupole_coupling_size_MHz": 1.27, "highest_NQR_line_MHz": 1.24}, "N3": {"Vzz_1e21_V_per_m2": 2.91, "asymmetry": 0.81, "isotope": "14N", "quadrupole_coupling_size_MHz": 1.44, "highest_NQR_line_MHz": 1.37}}}, "structure": {"cell": {"a": 5.729, "b": 13.524, "c": 9.508}, "sites": [["Ba", "4a", 0, 0.0165, 0], ["Al", "4a", 0, 0.2873, 0.0377], ["Al", "4a", 0, 0.4736, 0.2541], ["Si", "4a", 0, 0.298, 0.4853], ["Si", "8b", 0.2445, 0.3265, 0.7606], ["O", "4a", 0, 0.4068, 0.4104], ["O", "4a", 0, 0.4068, 0.1016], ["O", "8b", 0.2494, 0.0502, 0.2592], ["N", "4a", 0, 0.2081, 0.35], ["N", "4a", 0, 0.2874, 0.8446], ["N", "8b", 0.246, 0.2893, 0.5881]], "relaxed_in": "r²SCAN", "starting_structure": "a calculated one from the Open Quantum Materials Database"}, "ground_state": {"method": "r²SCAN", "program": "dft", "energy_above_hull_meV_per_atom": 0, "magnetic_order": "none"}, "notes_on_the_results": {"notes": ["By Löwdin's projections, Al1's p orbital along the axis of Vzz holds 0.45 electrons, and the two across it 0.43 each on average; Al2's p orbital along the axis of Vzz holds 0.40 electrons, and the two across it 0.40 each on average. These counts move charge from anions to cations, so they compare only between sites with like neighbours, and to about 0.03 electron. In our tests an imbalance of under 0.2 electron followed the gradient poorly.", "Where the asymmetry is near 1, Vzz's sign and axis say little."]}, "run_times": {"this_property": ["r²SCAN single point with electric field gradients (28 atoms, 120 k-points): 14 s on 16 vCPUs (AMD EPYC).", "r²SCAN single point (28 atoms, 120 k-points): 16 s on 16 vCPUs (AMD EPYC).", "Together these used 8.0 vCPU-minutes."]}}